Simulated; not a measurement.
{"formula": "Zr3FeGa3Ge2", "space_group": "P-62m", "property": "plasma frequency and Fermi velocity", "method": {"name": "r²SCAN", "program": "The DFT code and BoltzTraP2 26.3.1", "known_error": "In our tests on 28 metals, its plasma frequencies missed the measured ones by 13% in the median and were mostly too high, most of all in the magnets Fe and FeSn, at 1.7 and 2.6 times the measured."}, "notes": ["BoltzTraP2 interpolated the bands from 396 irreducible k-points. The sums over the Fermi surface are at 300 K, without spin–orbit coupling. The plasma frequency is Drude's, unscreened. All electrons are taken to have one mean free path λ, which isn't calculated. Correlations that make electrons heavier are left out.", "These are the figures of the magnetic order that is given, and can change much with that order.", "The remaining notes are on the crystal's structure and ground state.", "r²SCAN puts the magnetic metals Cr, Fe and Co too low in energy beside many of their compounds, so one that has been made can seem unstable, most of all where that element is among its competing phases.", "A non-collinear magnetic order, of which none was calculated, may be lower.", "r²SCAN can give a metal moments that are too large, or that the real one lacks, and can choose the wrong order."], "values": {"plasma_frequency_eV": 2.43, "rms_fermi_velocity_1e5_m_per_s": 2.62, "resistivity_times_mean_free_path_1e-16_ohm_m2": 23.8, "lowest_plasma_frequency_eV": 2.27, "highest_plasma_frequency_eV": 2.5, "resistivity_times_mean_free_path_along_best_axis_1e-16_ohm_m2": 22.8, "resistivity_times_mean_free_path_along_worst_axis_1e-16_ohm_m2": 26.3}, "structure": {"cell": {"a": 6.707, "c": 3.913}, "sites": [["Zr", "3f", 0.3893, 0, 0], ["Fe", "1a", 0, 0, 0], ["Ga", "3g", 0.7638, 0, 0.5], ["Ge", "2d", "1/3", "2/3", 0.5]], "relaxed_in": "r²SCAN", "starting_structure": "a calculated one from the Alexandria database"}, "ground_state": {"method": "r²SCAN", "program": "dft", "energy_above_hull_meV_per_atom": 110, "magnetic_order": "antiferromagnetic"}, "notes_on_the_results": {"notes": ["The plasma frequency is 2.50 eV in the ab plane and 2.27 along c, with a root mean square of 2.43. On their own k-mesh, these sums have 0.56 states per eV and atom at the Fermi level.", "The resistivity times λ is 22.8 × 10⁻¹⁶ Ω m² in the ab plane and 26.3 along c, with a harmonic mean of 23.8."]}, "run_times": {"this_property": ["r²SCAN single point with band energies, 7 runs (18 atoms, 8×8×8 k-mesh, spin-polarised): from 52 s (bands at 70 k-points) to 2.8 min (bands at 320 k-points) on 16 vCPUs, summing to 13 min.", "BoltzTraP2, band interpolation and Boltzmann transport, 4 runs (18 atoms, 14 bands): from 4 s (32 irreducible k-points) to 6 s (396 irreducible k-points) on 4 vCPUs (AMD EPYC), summing to 19 s.", "Together these used 3.4 vCPU-hours."]}}